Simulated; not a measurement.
{"formula": "La2RhZn", "space_group": "P2_1/m", "property": "plasma frequency and Fermi velocity", "method": {"name": "r²SCAN", "program": "The DFT code and BoltzTraP2 26.3.1", "known_error": "In our tests on 28 metals, its plasma frequencies missed the measured ones by 13% in the median and were mostly too high, most of all in the magnets Fe and FeSn, at 1.7 and 2.6 times the measured."}, "notes": ["BoltzTraP2 interpolated the bands from 1992 irreducible k-points. The sums over the Fermi surface are at 300 K, without spin–orbit coupling. The plasma frequency is Drude's, unscreened. All electrons are taken to have one mean free path λ, which isn't calculated. Correlations that make electrons heavier are left out."], "values": {"plasma_frequency_eV": 3.11, "rms_fermi_velocity_1e5_m_per_s": 3.69, "resistivity_times_mean_free_path_1e-16_ohm_m2": 20.1, "lowest_plasma_frequency_eV": 2.87, "highest_plasma_frequency_eV": 3.35, "resistivity_times_mean_free_path_along_best_axis_1e-16_ohm_m2": 17.2, "resistivity_times_mean_free_path_along_worst_axis_1e-16_ohm_m2": 23.2}, "structure": {"cell": {"a": 6.305, "b": 4.054, "c": 8.652, "beta": 110.69}, "sites": [["La", "2e", 0.219, 0.25, 0.4108], ["La", "2e", 0.228, 0.25, 0.9522], ["Rh", "2e", 0.6883, 0.25, 0.7904], ["Zn", "2e", 0.6343, 0.25, 0.2857]], "relaxed_in": "r²SCAN", "starting_structure": "a calculated one from the Alexandria database"}, "ground_state": {"method": "r²SCAN", "program": "dft", "energy_above_hull_meV_per_atom": 21, "magnetic_order": "none"}, "notes_on_the_results": {"notes": ["The plasma frequency is 3.35 eV at 10° from the normal to the bc plane, 3.07 at 10° from c and 2.87 along b, with a root mean square of 3.11. On their own k-mesh, these sums have 0.70 states per eV and atom at the Fermi level.", "The resistivity times λ is 17.2 × 10⁻¹⁶ Ω m² at 10° from the normal to the bc plane, 20.7 at 10° from c and 23.2 along b, with a harmonic mean of 20.1."]}, "run_times": {"this_property": ["r²SCAN single point with band energies, 8 runs (8 atoms, 240 k-points): from 14 s (bands at 112 k-points) to 40 s (bands at 996 k-points) on 16 vCPUs (AMD EPYC), summing to 3.4 min.", "BoltzTraP2, band interpolation and Boltzmann transport, 4 runs (8 atoms, 6 bands): from 4 s (112 irreducible k-points) to 14 s (1,992 irreducible k-points) on 4 vCPUs (Intel Xeon), summing to 27 s.", "Together these used 57 vCPU-minutes."]}}